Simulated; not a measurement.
{"formula": "CdMn2TiO6", "space_group": "R3", "property": "magnetic ground state among collinear orders", "method": {"name": "r²SCAN+U (U = 1.7 eV on Mn and 1.4 eV on Ti)", "program": "dft", "known_error": "On oxides and halides with a U in our tests, it told rightly whether a magnet has a net moment or is an antiferromagnet in 158 of 184, missed measured ordered moments by 0.3 μB on average, and gave an order to 10 of 11 that really have none. Its competing phases and elements may have used any of our builds. Put on one zero, their energies agreed within 0.13 meV per atom in nine of ten, but about one magnetic run in fifty ended in another state."}, "notes": ["The moments are spins alone, and a site's is that within a sphere whose radius is about 0.4 of its atom's shortest bond.", "A label such as Mn1 counts that element's sites, in the structure's order.", "In our tests on oxides, the gap in r²SCAN with a U missed measured ones by 0.5 eV on average, and was about as often too wide as too narrow."], "caution": "Some of these results are doubtful; see the notes after them.", "structure": {"cell": {"a": 5.144, "c": 14.407}, "sites": [["Cd", "3a", 0, 0, 0], ["Mn", "3a", 0, 0, 0.2126], ["Mn", "3a", 0, 0, 0.7272], ["Ti", "3a", 0, 0, 0.5211], ["O", "9b", 0.0138, 0.6998, 0.1309], ["O", "9b", 0.072, 0.3439, 0.2814]], "relaxed_in": "r²SCAN+U (U = 1.7 eV on Mn and 1.4 eV on Ti)", "starting_structure": "a calculated one from the Alexandria database"}, "values": {"magnetic_order": "ferromagnetic", "kind_of_order_is_decided_in_this_method": true, "net_moment_μB_per_formula_unit": 8.0, "magnetisation_T": 0.85, "site_moments_μB": {"Mn1": 2.85, "Mn2": 4.09, "Ti": 0.06}, "list_of_orders": [{"order": "parallel spins", "energy_meV_per_magnetic_atom": 0}, {"order": "spins opposed in all of the Mn1–Mn2 pairs at 3.69 Å and none at 3.95 Å", "energy_meV_per_magnetic_atom": 4.4}, {"order": "spins opposed in 2/3 of the Mn1–Mn2 pairs at 3.69 Å and 1/3 at 3.95 Å", "energy_meV_per_magnetic_atom": 21}, {"order": "spins opposed in 1/3 of the Mn1–Mn2 pairs at 3.69 Å and 1/3 at 3.95 Å", "energy_meV_per_magnetic_atom": 23}, {"order": "spins opposed in none of the Mn1–Mn2 pairs at 3.69 Å and all at 3.95 Å", "energy_meV_per_magnetic_atom": 56}]}, "ground_state": {"method": "r²SCAN+U", "program": "dft", "energy_above_hull_meV_per_atom": 28}, "notes_on_the_results": {"notes": ["By their coarse meshes of k-points, the list's energies can be several meV off.", "The pairs that O bridges at over 140° are Mn–O–Mn at 3.95 Å (147°).", "This is the lowest state found from eight collinear starts. The list's distances and energies, per Mn, are from rougher runs with fewer k-points, on the structure relaxed from parallel spins. With the two compared states relaxed and with the full k-points, the best other state lies 2.7 meV per Mn higher. The best other state turns over less often than the simplest orders do, as with two layers up and two down, or unevenly, as with one spin in four. Against parallel spins, the lowest of the simplest lies at +23 meV per Mn in the rougher runs. The gap depends on the magnetic order: on the k-points of the final runs in r²SCAN+U, an order with opposed spins at +2.7 meV per Mn has a gap about 0.4 eV wider than the given order's. The list leaves out further states, from +39 up."]}}